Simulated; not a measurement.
{"formula": "ScHf2Rh4Zn", "space_group": "R-3m", "property": "optical response and colour of a metal", "method": {"name": "r²SCAN", "program": "dft", "known_error": "In our tests on 21 metals, its reflectance near 633 nm missed the measured one by 4 percentage points in the median, but by 19 to 28 in copper, TiN and AuAl₂, and in an earlier test by 38 in VN."}, "notes": ["The spectrum is that of independent particles, without local fields or spin–orbit coupling. The free electrons' damping isn't calculated, but taken as 0.1 eV. The transitions between bands are smeared by 0.1 eV, and their lifetimes, which would smooth peaks and dips, are left out.", "A reflectance is a flat surface's at normal incidence, and the colour is that of its mirror reflection in daylight. They and ε are means over polarisations. The film is free-standing and has that mean ε, and the sunlight is AM1.5G. The sphere is far smaller than the wavelength, and a value for a range is a mean over photon energy. The dip is the lowest clear local minimum from 390 to 750 nm, and its place is only rough.", "The lowest plasmon is taken as the first energy at which ε₁ rises through zero with an ε₂ under 2, or under 5 if that zero is sharp. The strongest peak of energy loss can lie far higher. Over 8 eV ε₁ often grazes zero, so the plasmon can be many eV wide, and another zero could have counted. Its energy hasn't been tested against measurement."], "structure": {"cell": {"a": 4.486, "c": 22.047}, "sites": [["Sc", "3a", 0, 0, 0], ["Hf", "6c", 0, 0, 0.2449], ["Rh", "6c", 0, 0, 0.1235], ["Rh", "6c", 0, 0, 0.3745], ["Zn", "3b", 0, 0, 0.5]], "relaxed_in": "r²SCAN", "starting_structure": "a calculated one from the Alexandria database"}, "values": {"unscreened_plasma_energy_of_free_electrons_eV": 4.26, "polarisation_of_plasmon_and_onset": "none, as they are those of the mean ε", "lowest_plasmon_eV": 12.52, "interband_onset_eV": null, "reflectance_percent": {"450 nm": 37, "550 nm": 39, "633 nm": 41, "650 nm": 43}, "permittivity_at_633_nm": {"ε1": 2.1, "ε2": 11}, "dip_in_reflectance": {"wavelength_nm": 450, "reflectance_percent": 37}, "interband_ε2": {"0.5 eV": 45, "0.75 eV": 35, "1 eV": 33, "1.25 eV": 23, "1.5 eV": 15, "2 eV": 11, "3 eV": 11, "5 eV": 16}, "colour_CIELAB": {"L*": 69, "a*": 2, "b*": 2, "C*": 3}, "sunlight_absorbed_by_an_opaque_piece_percent": 48, "daylight_through_a_10_nm_film_percent": 37, "width_of_hyperbolic_range_eV": 0.0, "absorption_of_a_small_sphere_in_water_um2_per_um3": {"400 to 700 nm": 15, "700 to 1350 nm": 7.5}, "mean_interband_ε2_from_800_to_2500_nm": 29}, "ground_state": {"method": "r²SCAN", "program": "dft", "energy_above_hull_meV_per_atom": 20, "magnetic_order": "none"}, "notes_on_the_results": {"notes": ["The mean ε₁ first rises through zero at 1.83 eV, but with an ε₂ of 12 that is too damped to count as a plasmon. The lowest zero that is sharp, or has little loss, is the plasmon at 12.52 eV.", "Up to 8 eV, the mean ε₂ of the transitions between bands has a local peak of 18 at 4.6 eV. It is already over 1 at 0.3 eV, the lowest energy that is looked at, so no onset is given. A clear window, in which it stays under 1 just above the plasmon, is looked for only where the plasmon lies under 5 eV.", "At 633 nm, depending on the polarisation, it reflects 42% across c and 40% along c, a contrast of 2 points.", "The absorption of a small sphere of it in water has no strong, clear peak between 0.5 and 5 eV, but rises to 34 μm² per μm³ by 5 eV. The sphere's plasmon needs ε₁ near −3.5 and a small ε₂.", "From 1.77 eV to 1.86 eV, ε₁ is negative for one polarisation and positive for another, and that is the widest of several such stretches. But to count as hyperbolic it has to be larger in size than ε₂ in both, and no such range is 0.05 eV wide. Within that stretch it comes nearest at 1.81 eV, where ε is −0.73 + 13i across c and 0.64 + 12i along c."]}, "run_times": {"this_property": ["r²SCAN single point with independent-particle optics (8 atoms, 500 k-points, 147 bands, k·p interpolation between the k-points): 1.8 min on 4 vCPUs (AMD EPYC)."]}}